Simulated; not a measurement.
{"formula": "LuNi4Au", "space_group": "F-43m", "property": "surface energy and work function", "of": {"face": "(1 1 0)", "termination": "half a plane of Ni, with LuNi2Au at 1.20 Å beneath it as cut"}, "method": {"name": "r²SCAN on a slab", "program": "dft", "known_error": "In our r²SCAN tests on four faces of Fe and Ni, work functions were 0.25 to 1.0 eV too low, and Fe's mean surface energy matched measurement; other magnets' are untested."}, "notes": ["The slab was started in the crystal's magnetic order, and no other was tried at the face.", "The surface stress is rough: in our test on one face of a metal, it went from 0.8 to 1.9 N/m with the mesh and the thickness.", "The moments are sizes, for each element's outermost atoms, however deep those lie. Each is within a sphere whose radius is about 0.4 of its atom's shortest bond, so a change in that bond at the face changes the value by that alone.", "The cut leaves half of one plane on each side, and a face that ends in a whole plane can have very different values.", "The cut breaks 24.1 Lu–Ni (2.84 Å), 18.1 Ni–Au (2.84 Å), 18.1 Ni–Ni (2.44 Å) and 6.0 Lu–Au (2.97 Å) bonds per nm², for the two new faces together.", "The slab is bare and stoichiometric. A learned potential (PET-OMat) chose its cut and starting positions, from which r²SCAN relaxed it. A reconstruction may have been missed, and no other thickness was tried.", "The values leave out spin–orbit coupling."], "caution": "The crystal's structure or ground state is in some doubt; see the notes after the results.", "values": {"surface_energy_J_per_m2": 2.03, "work_function_eV": 3.95, "tensile_surface_stress_averaged_over_directions_N_per_m": 1.6, "outer_atoms_move_out_from_slab_middle_A": {"Ni": -0.17}, "moment_within_spheres_of_topmost_atoms_μB": {"Ni": 0.63}, "their_moment_within_spheres_in_the_crystal_μB": {"Ni": 0.39}}, "structure": {"cell": {"a": 6.855}, "sites": [["Lu", "4a", 0, 0, 0], ["Ni", "16e", 0.6242, 0.6242, 0.6242], ["Au", "4c", 0.25, 0.25, 0.25]], "relaxed_in": "r²SCAN", "starting_structure": "a calculated one from the Materials Project", "slab": {"atoms": 30, "thickness_A": 12.1, "surface_cell": {"a": 4.85, "b": 6.86, "gamma": 90.0}}}, "ground_state": {"method": "r²SCAN", "program": "dft", "energy_above_hull_meV_per_atom": 4, "magnetic_order": "ferromagnetic"}, "notes_on_the_results": {"notes": ["Another cut of this face gives 1.99 J/m², as the mean of its two sides.", "The remaining notes are on the crystal's structure and ground state.", "DFT often gives a metal weak moments that the real one lacks, so this one's may not be real."]}, "run_times": {"this_property": ["The learned potential PET-OMat, first guess at the structure, which DFT may not use (6 atoms): 9 s on 4 vCPUs (Intel Xeon).", "The learned potential PET-OMat, screening and relaxations of candidate slabs, 3 runs (at most 96 atoms): from 52 s (1 face) to 1.7 min (7 faces) on 16 vCPUs, summing to 3.5 min.", "r²SCAN relaxation in a fixed cell, 5 runs (spin-polarised, cell with vacuum): from 37 s (18 atoms, 64 k-points, 4 steps) to 2.4 min (30 atoms, 48 k-points, 4 steps) on 16 vCPUs (AMD EPYC), summing to 8.4 min.", "r²SCAN single point, 7 runs (spin-polarised): from 36 s (18 atoms, 144 k-points, cell with vacuum) to 3.4 min (30 atoms, 96 k-points, cell with vacuum) on 16 vCPUs (AMD EPYC), summing to 15 min.", "r²SCAN single point, 2 runs (6 atoms, spin-polarised): 2.0 min (2,736 k-points) and 2.2 min (2,448 k-points) on 4 vCPUs (AMD EPYC).", "Together these used 7.6 vCPU-hours.", "These runs were for 5 cuts of its faces together."]}}